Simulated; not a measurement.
{"formula": "Al4GeO8", "space_group": "C2/m", "property": "Seebeck coefficient against doping and temperature", "of": {"carriers": "holes"}, "method": {"name": "Boltzmann equation at a constant relaxation time, on r²SCAN's bands with spin–orbit coupling", "program": "The DFT code and BoltzTraP2 26.3.1"}, "notes": ["BoltzTraP2 interpolated the bands from 179 k-points that symmetry leaves distinct, and misses further points near the edges by about 1 meV.", "Each mass is that of one parabolic band with as many holes and the same conductivity or Seebeck coefficient.", "The values without an axis are for grains of all orientations side by side. In so low a symmetry the axes are the conductivity's principal ones, which are found anew at each doping and temperature.", "While one sign of carrier conducts, the coefficient depends on how the relaxation time changes with energy, and not on its length. The second set of values has scattering in proportion to the density of states, which in doped crystals missed measurements by more, nearly always falling short, and sometimes had the wrong sign.", "Doping only moves the Fermi level in the static crystal's bands, which is crude at 10²¹ per cm³. Phonon drag and polarons are left out, and whether the crystal can be so doped or so heated isn't calculated.", "The remaining notes are on the crystal's structure and ground state.", "The gap in r²SCAN is typically 20 to 30% too narrow, by our tests."], "caution": "Some of these results are doubtful; see the notes after them.", "structure": {"cell": {"a": 11.731, "b": 2.911, "c": 9.144, "beta": 124.61}, "sites": [["Al", "4i", 0.2396, 0, 0.6357], ["Al", "4i", 0.4622, 0, 0.2856], ["Ge", "2a", 0, 0, 0], ["O", "4i", 0.1072, 0, 0.69], ["O", "4i", 0.1651, 0, 0.2205], ["O", "4i", 0.3557, 0, 0.5403], ["O", "4i", 0.4386, 0, 0.0773]], "relaxed_in": "r²SCAN", "starting_structure": "a calculated one, made by putting other elements into a structure from the Materials Project or the Crystallography Open Database and relaxing it with the learned potential PET-OMat"}, "values": {"net_doping_per_cm3": [1e+18, 1e+19, 1e+20, 1e+21], "seebeck_coefficient_microvolt_per_K": {"300 K": [714, 516, 317, 124], "600 K": [769, 571, 373, 174], "900 K": [804, 606, 407, 210]}, "seebeck_coefficient_with_scattering_by_density_of_states_microvolt_per_K": {"300 K": [687, 489, 291, 106], "600 K": [765, 567, 369, 180], "900 K": [808, 609, 411, 217]}, "seebeck_coefficient_by_axis_microvolt_per_K": {"best conducting": {"300 K": [703, 504, 306, 106], "600 K": [807, 609, 410, 213], "900 K": [837, 639, 440, 241]}, "second": {"300 K": [738, 540, 342, 153], "600 K": [736, 538, 338, 131], "900 K": [760, 562, 363, 160]}, "third": {"300 K": [686, 487, 288, 85], "600 K": [728, 529, 330, 128], "900 K": [762, 564, 366, 168]}}, "conductivity_over_relaxation_time_1e18_per_ohm_m_s": {"300 K": [0.0054, 0.054, 0.53, 5.0], "600 K": [0.0045, 0.045, 0.45, 4.2], "900 K": [0.004, 0.04, 0.39, 3.7]}, "conductivity_over_relaxation_time_by_axis_1e18_per_ohm_m_s": {"best conducting": {"300 K": [0.0083, 0.083, 0.82, 7.4], "600 K": [0.0065, 0.065, 0.65, 6.7], "900 K": [0.0068, 0.068, 0.68, 6.9]}, "second": {"300 K": [0.006, 0.06, 0.6, 6.4], "600 K": [0.0059, 0.059, 0.58, 5.0], "900 K": [0.0043, 0.043, 0.42, 3.6]}, "third": {"300 K": [0.0018, 0.018, 0.18, 1.4], "600 K": [0.0011, 0.011, 0.11, 0.9], "900 K": [0.00081, 0.0081, 0.08, 0.68]}}, "fermi_level_below_the_valence_band_top_eV": {"300 K": [-0.16, -0.1, -0.04, 0.04], "600 K": [-0.36, -0.24, -0.12, 0.01], "900 K": [-0.58, -0.4, -0.22, -0.03]}, "conductivity_mass_in_electron_masses": {"300 K": [5.3, 5.3, 5.3, 5.6], "600 K": [6.2, 6.2, 6.3, 6.7], "900 K": [7.1, 7.1, 7.2, 7.6]}, "seebeck_mass_in_electron_masses": {"300 K": [5.5, 5.5, 5.4, 4.7], "600 K": [4.2, 4.2, 4.2, 3.8], "900 K": [3.7, 3.7, 3.7, 3.5]}, "highest_power_factor_over_relaxation_time_1e10_W_per_m_K2_s": {"300 K": 8.5, "600 K": 13, "900 K": 16}, "doping_at_that_power_factor_per_cm3": {"300 K": 6e+20, "600 K": 9e+20, "900 K": 1e+21}, "seebeck_coefficient_at_that_power_factor_microvolt_per_K": {"300 K": 171, "600 K": 184, "900 K": 210}, "gap_of_these_bands_eV": 4.8}, "ground_state": {"method": "r²SCAN", "program": "dft", "energy_above_hull_meV_per_atom": 16, "magnetic_order": "none"}, "notes_on_the_results": {"notes": ["The holes are so heavy that they may hop rather than move in bands, which the calculation assumes.", "The bands have a gap of 4.80 eV, against a gap of 4.80 eV without spin–orbit coupling.", "Within 0.3 eV of their top, the valence bands have maxima at the zone-boundary point k = (1, 0, −0.5) (one valley). Here k is in the reciprocal axes of the conventional cell. Valleys with a barrier of under 15 meV between them count as one.", "The highest power factor is sought among the dopings of 10¹⁷ to 10²¹ per cm³ that give the coefficient the carriers' own sign, and leave the Fermi level within 0.5 eV of the gap. At 900 K it is still rising at one of those limits."], "on_the_method": {"known_error": "In our only tests with gaps over 1 eV in r²SCAN, on three oxides and TiCoSb, whose gaps reach 2.2 eV, it fell short of all 14 measured coefficients, typically by a third."}}, "run_times": {"this_property": ["r²SCAN+SOC single point with band energies (13 atoms, 80 k-points, bands at 88 k-points): 10 s on 16 vCPUs (AMD EPYC).", "r²SCAN+SOC single point with band energies (13 atoms, 80 k-points, bands at 85 k-points): 3 s on one H100 GPU.", "r²SCAN+SOC single point with band energies (13 atoms, 80 k-points, bands at 42 k-points): 15 s on 4 vCPUs (AMD EPYC 9R45).", "BoltzTraP2, band interpolation and Boltzmann transport (13 atoms, 6 bands, 179 irreducible k-points): 6 s on 4 vCPUs (Intel Xeon).", "BoltzTraP2, band interpolation and search for valleys (13 atoms, 6 bands, 179 irreducible k-points): 4 s on 4 vCPUs (Intel Xeon).", "Together these used 4.3 vCPU-minutes and 3 s of an H100."]}}